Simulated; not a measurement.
{"material": "Fm-3m Ir₂P(100) on I4/mcm Ir₃Si(101)", "family": "joints between two conductors", "design": {"substrate": "Ir3Si", "film": "Ir2P", "fit": 1}, "method": "One abrupt interface between two stoichiometric slabs in vacuum, at 0 K, with the film strained to the substrate. Indices are on the axes of each space group's standard setting. Each crystal was relaxed beforehand in r²SCAN+rVV10 in VASP. The learned potential PET-MAD ranked its faces and endings, and with D3 chose the arrangement, and but for magnetic metals and some other magnets set the film's thinning and inner displacements and each slab's far face, which DFT holds as they are. r²SCAN+rVV10 in our DFT code (PAW, 480 eV, dipole correction) relaxed up to 6 Å on each side of the interface, and the same atoms of each slab alone, for up to three pairs of endings. The values are those of the pair with the highest work of separation less the cost of its two cuts, which is the potential's less what the bare slabs gain in DFT.", "check_against_measurements": {"summary": "The works were compared with published values for 30 pairs. The 6 pairs of solid elements, whose values rest on estimated surface energies, were 0.27 J/m² off (root mean square), but the 24 of a metal on a carbide, nitride or boride, mostly measured as liquid drops and then raised by 28% (the median by which the solid metals' calculated surface energies exceed their liquids' measured surface tensions), were 1.3 J/m² too high on average, and their differences hardly beat predicting none (1.15 against 1.26 J/m²). The work functions of 41 faces, nearly all of elements, were 0.31 eV off, and 0.11 eV too low on average. Works between other compounds, and the distance, are unchecked. About a fifth of the library was added after this comparison: most of its magnets, ordered alloys and semimetals, every crystal of over 24 atoms, and those with Pr, Nd or a noble gas.", "properties": {"work of separation": {"bar": "missed, with an error in a change of 1.18 J/m², against a bar of 0.45 and 1.44 for predicting no change", "least_change_taken_as_resolved": "1.45 J/m²"}, "contact potential": {"bar": "missed, with an error in a change of 0.41 eV, against a bar of 0.30 and 0.82 for predicting no change", "least_change_taken_as_resolved": "0.45 eV"}}}, "warnings": ["Nothing tests how far the two crystals would react in time, or whether this interface could be grown. Other faces, endings or oxygen contents can give very different values."], "substrate": {"formula": "Ir3Si", "space_group": "I4/mcm", "lattice_lengths_A": [5.228, 5.228, 7.962], "face": "(101)", "cells_in_the_ending": 1, "outer_planes_before_relaxing": "Ir₂Si, Ir at 0.6 Å, Ir₂Si at 2.4 Å, Ir at 2.8 Å", "on_the_relaxed_bare_face": "each element's outermost atom lies at a depth of 0.0 Å for Ir and 0.1 Å for Si", "bare_work_function_eV": 5.16}, "film": {"formula": "Ir2P", "space_group": "Fm-3m", "lattice_lengths_A": [5.531, 5.531, 5.531], "face": "(100)", "cells_in_the_ending": 1, "outer_planes_before_relaxing": "Ir₂, P at 1.4 Å, Ir₂ at 2.8 Å", "on_the_relaxed_bare_face": "each element's outermost atom lies at a depth of 0.0 Å for Ir and 1.1 Å for P", "note": "The lattice lengths are the unstrained crystal's, and the bare levels the strained film's.", "bare_work_function_eV": 5.28}, "fit": "5 cells of Ir₂P(100) on 3 of Ir₃Si(101), with [001] along [11-1], in 74.7 Å² and 147 atoms; the film is strained by +1.1% and −3.4% in the plane and +0.6% along its normal", "values": {"work_of_separation_J_per_m2": 4.89, "shortest_distance_across_A": 2.45, "contact_potential_eV": 0.12}, "standard_errors": {}, "definitions": {"work_of_separation_J_per_m2": "The energy to part the interface into two relaxed slabs, with the film still strained.", "shortest_distance_across_A": "The shortest distance between an atom of the substrate and one of the film.", "contact_potential_eV": "The film's work function less the substrate's, on the bare faces that join."}, "search": ["the learned potential PET-MAD, with D3's dispersion, relaxed 32 placings of 2 pairs of endings, and has a work of separation of 5.05 J/m² for this one", "Ir₃Si ends, before relaxing and in one cell of its face, in Ir₂Si, Ir at 0.6 Å, Ir₂Si at 2.4 Å, Ir at 2.8 Å", "Ir₂P ends, before relaxing and in one cell of its face, in Ir₂, P at 1.4 Å, Ir₂ at 2.8 Å"], "other_endings": [], "bonding": "shortest distance across 2.45 Å (Ir–Si, the film's atom first); contacts within 1.17 times their covalent radii and 0.7 Å of both atoms' shortest: Ir–Si 8.0 per nm² at 2.45–2.93 Å, Ir–Ir 30.8 per nm² at 2.56–2.94 Å", "structure": {"cell_A": [[-2.614, 4.762, 0.0], [-13.069, -4.762, 0.0], [0.0, 0.0, 40.32]], "symbols": "Ir Ir Si Ir Ir Ir Si Ir Ir Ir Si Ir Ir Ir Si Ir Ir Ir Si Ir Ir Ir Si Ir Ir Ir Si Ir Ir Ir Si Ir Ir Ir Si Ir Ir Ir Si Ir Ir Ir Si Ir Ir Ir Si Ir Ir Ir Si Ir Ir Ir Si Ir Ir Ir Si Ir Ir Ir Si Ir Ir Ir Si Ir Ir Ir Si Ir P Ir Ir P Ir Ir P Ir Ir P Ir Ir P Ir Ir P Ir Ir P Ir Ir P Ir Ir P Ir Ir P Ir Ir P Ir Ir P Ir Ir P Ir Ir P Ir Ir P Ir Ir P Ir Ir P Ir Ir P Ir Ir P Ir Ir P Ir Ir P Ir Ir P Ir Ir P Ir Ir P Ir Ir P Ir Ir", "substrate_atoms": 72, "positions_from_the_learned_potential_A": [[-8.84, 1.32, 7.37], [-5.3, -0.74, 7.53], [-2.48, -0.76, 7.43], [-6.22, 1.87, 7.71], [-4.26, 2.88, 9.43], [-7.82, 0.68, 9.71], [-5.23, 0.68, 9.56], [-4.24, -1.51, 9.94], [-3.56, 4.35, 11.55], [-5.22, 2.14, 11.86], [-7.85, 2.13, 11.84], [-3.58, -0.07, 12.12], [-6.88, 0.99, 13.74], [-5.23, -1.21, 14.01], [-5.22, 3.55, 14.02], [-9.5, 1.35, 14.29], [-6.19, 2.39, 15.9], [-7.85, 0.19, 16.16], [-5.22, 0.18, 16.19], [-6.18, -2.01, 16.45], [-4.23, -1.0, 18.12], [-5.12, 1.62, 18.27], [-8.01, 1.66, 18.51], [-1.68, -0.51, 18.53], [-3.61, 1.32, 7.37], [-2.69, 4.02, 7.53], [-12.94, -0.76, 7.43], [-14.07, -2.9, 7.71], [-12.1, -1.89, 9.43], [-2.59, 0.68, 9.71], [-13.07, -4.08, 9.56], [-14.69, -1.51, 9.94], [-11.4, -0.41, 11.55], [-13.07, -2.62, 11.86], [-2.62, 2.13, 11.84], [-14.03, -0.07, 12.12], [-1.65, 0.99, 13.74], [-2.6, 3.55, 14.0], [-13.07, -1.21, 14.03], [-4.26, 1.35, 14.29], [-14.04, -2.36, 15.93], [-2.62, 0.2, 16.15], [-13.04, -4.57, 16.23], [-3.54, 2.77, 16.43], [-14.69, -0.97, 18.24], [-13.01, -3.13, 18.32], [-2.72, 1.66, 18.49], [-12.11, -0.44, 18.69], [-11.45, -3.45, 7.37], [-10.53, -0.74, 7.53], [-7.71, -0.76, 7.43], [-8.84, -2.9, 7.71], [-6.87, -1.89, 9.43], [-13.05, 0.68, 9.71], [-10.46, 0.68, 9.56], [-9.47, -1.51, 9.94], [-6.17, -0.41, 11.55], [-7.84, -2.62, 11.86], [-10.46, -2.63, 11.84], [-8.8, -0.07, 12.12], [-12.11, 0.99, 13.74], [-10.45, -1.21, 14.03], [-7.86, -1.22, 14.03], [-12.1, -3.41, 14.32], [-8.82, -2.37, 15.94], [-13.11, 0.23, 16.23], [-10.43, 0.22, 16.23], [-11.44, -1.94, 16.49], [-9.45, -0.89, 18.17], [-10.41, 1.7, 18.39], [-10.58, -3.04, 18.48], [-6.82, -0.41, 18.52], [-12.3, 0.08, 32.95], [-14.13, 0.56, 31.65], [-9.17, -2.77, 31.69], [-9.95, 1.51, 30.29], [-9.17, -2.77, 28.88], [-10.47, -0.39, 28.89], [-12.3, 0.08, 27.51], [-10.47, -0.39, 26.12], [-9.17, -2.77, 26.13], [-9.97, 1.51, 24.74], [-9.2, -2.76, 23.33], [-14.1, 0.57, 23.33], [-12.28, 0.06, 21.85], [-10.23, 0.1, 20.57], [-9.32, -2.59, 20.57], [-13.35, -3.73, 32.95], [-2.11, 1.51, 31.65], [-12.82, -1.82, 31.69], [-10.99, -2.3, 30.29], [-12.82, -1.82, 28.88], [-14.13, 0.56, 28.89], [-13.35, -3.73, 27.51], [-14.13, 0.56, 26.12], [-12.83, -1.82, 26.13], [-11.0, -2.29, 24.72], [-12.84, -1.82, 23.33], [-2.11, 1.47, 23.4], [-13.32, -3.76, 22.02], [-11.56, -4.13, 20.48], [-13.34, -1.89, 20.62], [-7.6, 2.94, 32.95], [-6.81, -1.35, 31.65], [-4.46, 0.08, 31.69], [-2.63, -0.39, 30.29], [-4.46, 0.08, 28.88], [-5.77, 2.47, 28.89], [-7.6, 2.94, 27.51], [-5.77, 2.47, 26.12], [-4.46, 0.08, 26.13], [-2.62, -0.39, 24.75], [-4.48, 0.05, 23.36], [-6.82, -1.37, 23.38], [-7.53, 2.89, 22.02], [-5.61, 2.88, 20.58], [-4.9, 0.13, 20.55], [-3.94, 1.99, 32.95], [-5.77, 2.46, 31.65], [-3.42, 3.89, 31.69], [-14.65, -1.34, 30.29], [-3.42, 3.89, 28.88], [-2.11, 1.51, 28.89], [-3.94, 1.99, 27.51], [-2.11, 1.51, 26.12], [-3.42, 3.89, 26.13], [-14.64, -1.33, 24.74], [-3.38, 3.87, 23.35], [-5.73, 2.47, 23.38], [-3.95, 1.87, 21.99], [-2.21, 0.84, 20.7], [-2.97, 3.49, 20.64], [-8.64, -0.87, 32.95], [-10.47, -0.39, 31.65], [-8.12, 1.04, 31.69], [-6.29, 0.56, 30.29], [-8.12, 1.04, 28.88], [-6.81, -1.34, 28.89], [-8.64, -0.87, 27.51], [-6.81, -1.34, 26.12], [-8.12, 1.04, 26.13], [-6.29, 0.55, 24.76], [-8.1, 1.03, 23.39], [-10.49, -0.36, 23.34], [-8.64, -0.87, 21.99], [-6.78, -1.87, 20.65], [-7.54, 0.84, 20.73]], "relaxed_positions_A": [[-8.84, 1.32, 7.37], [-5.3, -0.74, 7.53], [-2.48, -0.76, 7.43], [-6.22, 1.87, 7.71], [-4.26, 2.88, 9.43], [-7.82, 0.68, 9.71], [-5.23, 0.68, 9.56], [-4.24, -1.51, 9.94], [-3.56, 4.35, 11.55], [-5.22, 2.14, 11.86], [-7.85, 2.13, 11.84], [-3.58, -0.07, 12.12], [-6.88, 0.99, 13.74], [-5.22, -1.21, 14.02], [-5.23, 3.57, 14.03], [-9.5, 1.37, 14.3], [-6.18, 2.42, 15.91], [-7.86, 0.24, 16.22], [-5.2, 0.21, 16.18], [-6.18, -1.94, 16.46], [-4.23, -1.03, 18.16], [-5.07, 1.61, 18.28], [-8.01, 1.64, 18.45], [-1.71, -0.54, 18.6], [-3.61, 1.32, 7.37], [-2.69, 4.02, 7.53], [-12.94, -0.76, 7.43], [-14.07, -2.9, 7.71], [-12.1, -1.89, 9.43], [-2.59, 0.68, 9.71], [-13.07, -4.08, 9.56], [-14.69, -1.51, 9.94], [-11.4, -0.41, 11.55], [-13.07, -2.62, 11.86], [-2.62, 2.13, 11.84], [-14.03, -0.07, 12.12], [-1.65, 0.99, 13.74], [-2.59, 3.57, 14.01], [-13.08, -1.19, 14.04], [-4.26, 1.38, 14.3], [-14.03, -2.34, 15.94], [-2.65, 0.25, 16.21], [-13.0, -4.51, 16.24], [-3.54, 2.86, 16.44], [-14.71, -0.95, 18.25], [-13.03, -3.12, 18.33], [-2.68, 1.64, 18.41], [-12.12, -0.46, 18.73], [-11.45, -3.45, 7.37], [-10.53, -0.74, 7.53], [-7.71, -0.76, 7.43], [-8.84, -2.9, 7.71], [-6.87, -1.89, 9.43], [-13.05, 0.68, 9.71], [-10.46, 0.68, 9.56], [-9.47, -1.51, 9.94], [-6.17, -0.41, 11.55], [-7.84, -2.62, 11.86], [-10.46, -2.63, 11.84], [-8.8, -0.07, 12.12], [-12.11, 0.99, 13.74], [-10.44, -1.2, 14.03], [-7.86, -1.2, 14.04], [-12.09, -3.38, 14.32], [-8.8, -2.35, 15.96], [-13.1, 0.27, 16.28], [-10.41, 0.24, 16.21], [-11.42, -1.88, 16.51], [-9.47, -0.87, 18.2], [-10.42, 1.72, 18.42], [-10.6, -3.07, 18.47], [-6.81, -0.41, 18.59], [-12.31, 0.08, 33.0], [-14.14, 0.55, 31.69], [-9.17, -2.78, 31.73], [-9.96, 1.51, 30.33], [-9.17, -2.78, 28.93], [-10.48, -0.4, 28.94], [-12.31, 0.08, 27.56], [-10.48, -0.4, 26.16], [-9.17, -2.78, 26.18], [-9.98, 1.51, 24.78], [-9.21, -2.76, 23.35], [-14.11, 0.57, 23.37], [-12.31, 0.05, 21.89], [-10.28, 0.15, 20.6], [-9.37, -2.54, 20.59], [-13.36, -3.73, 33.0], [-2.12, 1.5, 31.69], [-12.83, -1.83, 31.73], [-11.0, -2.3, 30.33], [-12.83, -1.83, 28.93], [-14.14, 0.55, 28.94], [-13.36, -3.73, 27.56], [-14.14, 0.55, 26.16], [-12.83, -1.83, 26.18], [-11.01, -2.29, 24.77], [-12.86, -1.82, 23.37], [-2.13, 1.46, 23.43], [-13.33, -3.75, 22.06], [-11.57, -4.13, 20.52], [-13.38, -1.88, 20.64], [-7.61, 2.93, 33.0], [-6.82, -1.35, 31.69], [-4.47, 0.08, 31.73], [-2.64, -0.4, 30.33], [-4.47, 0.08, 28.93], [-5.78, 2.46, 28.94], [-7.61, 2.94, 27.56], [-5.78, 2.46, 26.16], [-4.47, 0.08, 26.18], [-2.63, -0.4, 24.79], [-4.5, 0.05, 23.39], [-6.84, -1.38, 23.41], [-7.54, 2.9, 22.06], [-5.65, 2.83, 20.56], [-4.92, 0.13, 20.56], [-3.95, 1.98, 33.0], [-5.78, 2.46, 31.69], [-3.42, 3.89, 31.73], [-14.66, -1.35, 30.33], [-3.42, 3.89, 28.93], [-2.12, 1.51, 28.94], [-3.95, 1.98, 27.56], [-2.12, 1.51, 26.16], [-3.42, 3.89, 26.18], [-14.65, -1.34, 24.79], [-3.38, 3.87, 23.38], [-5.74, 2.47, 23.41], [-3.97, 1.86, 22.02], [-2.22, 0.91, 20.72], [-2.98, 3.49, 20.66], [-8.65, -0.88, 33.0], [-10.48, -0.4, 31.69], [-8.13, 1.03, 31.73], [-6.3, 0.55, 30.33], [-8.13, 1.03, 28.93], [-6.82, -1.35, 28.94], [-8.65, -0.87, 27.56], [-6.82, -1.35, 26.16], [-8.13, 1.03, 26.18], [-6.3, 0.54, 24.81], [-8.11, 1.03, 23.42], [-10.5, -0.36, 23.37], [-8.66, -0.86, 22.04], [-6.8, -1.87, 20.69], [-7.63, 0.87, 20.74]], "largest_force_eV_per_A": 0.032}, "run_times": ["structure search with the learned potential PET-MAD and D3 (147 atoms): 247 s on 16 vCPUs (Intel Xeon).", "r²SCAN+rVV10 relaxation of a slab in our DFT code, 3 runs (72 to 147 atoms): 143 to 499 s each on 16 vCPUs (AMD EPYC, Intel Xeon).", "r²SCAN+rVV10 single point of a slab in our DFT code, 3 runs (72 to 147 atoms): 46 to 286 s each on 16 vCPUs (AMD EPYC)."]}